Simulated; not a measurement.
{"formula": "CeIrSi3", "space_group": "I4mm", "property": "electric field gradients and quadrupole couplings", "method": {"name": "r²SCAN", "program": "dft", "known_error": "These runs use the DFT code's usual PAW data, as the ground state did."}, "notes": ["The gradients are for atoms at rest. Vzz is the tensor's principal value of largest size. A coupling is the size of eQVzz/h, for the isotope's tabulated quadrupole moment Q (Stone, IAEA, INDC(NDS)-0833, 2021). A site's number counts its element's sites in the structure's order.", "Spin–orbit coupling is left out, which can move the gradients at and beside Ce and Ir. In our tests it moved some heavy elements' by next to nothing, and Bi's in Bi₂Se₃ by over half.", "The gradients are those of the magnetic state, whose order, uneven filling of the orbitals or slight distortion can give a site a gradient or an asymmetry that the structure's symmetry forbids. Where it makes a site's atoms differ, the largest is given. An NQR line leaves out the hyperfine field of that order, which would split it.", "The remaining notes are on the crystal's structure and ground state.", "r²SCAN leaves the 4f electron of trivalent Ce at the Fermi level, which can make an insulator a metal. A partly filled 4f shell has several states in r²SCAN, and a calculation can end in one that is up to 0.1 eV per atom above the lowest.", "r²SCAN can give a metal moments that are too large, or that the real one lacks, and can choose the wrong order."], "caution": "Some of these results are doubtful; see the notes after them.", "values": {"sites": {"Ce": {"Vzz_1e21_V_per_m2": null}, "Ir": {"Vzz_1e21_V_per_m2": -10.3, "asymmetry": 0.02, "Vzz_axis": "along c (towards a neighbouring Si)", "isotope": "191Ir", "quadrupole_coupling_size_MHz": 203, "highest_NQR_line_MHz": 101}, "Si1": {"Vzz_1e21_V_per_m2": -3.61, "asymmetry": 0.0}, "Si2": {"Vzz_1e21_V_per_m2": 6.22, "asymmetry": 0.1}}}, "structure": {"cell": {"a": 4.238, "c": 9.822}, "sites": [["Ce", "2a", 0, 0, 0], ["Ir", "2a", 0, 0, 0.3423], ["Si", "2a", 0, 0, 0.5828], ["Si", "4b", 0, 0.5, 0.2335]], "relaxed_in": "r²SCAN", "starting_structure": "a calculated one from the Materials Project"}, "ground_state": {"method": "r²SCAN", "program": "dft", "energy_above_hull_meV_per_atom": 0, "magnetic_order": "antiferromagnetic"}, "notes_on_the_results": {"notes": ["In 10²¹ V/m², Vzz comes out as +3.15 (asymmetry 0.01) at Ce. That isn't given as a value, since the f shell may be partly filled, and this calculation can't be relied on for which of its orbitals are filled.", "By Löwdin's projections in the DFT code, Ir's d orbitals hold 8.10 electrons, and dxy + dx²−y² − (dxz + dyz)/2 − dz² is −0.04, with z along the axis of Vzz. These counts move charge from anions to cations, so they compare only between sites with like neighbours, and to about 0.03 electron. A positive imbalance makes Vzz more positive, but uneven p orbitals, which aren't counted, often outweigh it.", "The gradient at Ir is less sure than the known error says.", "At Si1 and Si2, a coarser mesh of k-points may change the gradient by up to a quarter, or by 0.04 × 10²¹ V/m² where it is small."]}, "run_times": {"this_property": ["r²SCAN single point with electric field gradients (10 atoms, 2,304 k-points, spin-polarised): 3.9 min on 16 vCPUs (Intel Xeon).", "r²SCAN single point with electric field gradients on a coarser k-mesh as a check (10 atoms, 1,152 k-points, spin-polarised): 3.6 min on 16 vCPUs (Intel Xeon).", "r²SCAN single point (10 atoms, 576 k-points, spin-polarised): 2.1 min on 16 vCPUs (AMD EPYC).", "Together these used 2.6 vCPU-hours."]}}